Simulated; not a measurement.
{"formula": "Ca6Ag16N", "space_group": "Im-3m", "property": "Bader charges", "method": {"name": "r²SCAN, with Bader's analysis of the density", "program": "our DFT code", "known_error": "In our tests on over 100 crystals, our DFT code's and VASP's mean charges of an element differed by 0.01 e in the median, and by about 0.3 e at most, in perchlorates, where our DFT code's match a calculation with all the electrons."}, "notes": ["Sites are numbered by element in the order of the structure's list, and are given only where an element's atoms differ by 0.05 e or more.", "A Bader charge is not an oxidation state: in a salt it's usually smaller, and in an alloy it also counts how the atoms share the space.", "Our own script averages the atoms' charges, and gives any maximum of the density on a bond between two like atoms of a non-metal or metalloid to those atoms.", "Electrons between the atoms, as in an electride, count as an atom's unless the density has a maximum there."], "values": {"mean_charges_e": {"Ca": 1.41, "Ag": -0.4, "N": -2.11}, "charges_of_unlike_sites_e": {"Ag1": -0.55, "Ag2": -0.35}, "mean_basin_volumes_Å3": {"Ca": 14.8, "Ag": 22.3, "N": 23.0}}, "structure": {"cell": {"a": 9.782}, "sites": [["Ca", "12e", 0.2553, 0, 0], ["Ag", "8c", 0.25, 0.25, 0.25], ["Ag", "24h", 0, 0.3467, 0.3467], ["N", "2a", 0, 0, 0]], "relaxed_in": "r²SCAN", "starting_structure": "a measured one from the Crystallography Open Database"}, "ground_state": {"method": "r²SCAN", "program": "our DFT code", "energy_above_hull_meV_per_atom": 0, "magnetic_order": "none"}, "run_times": {"this_property": ["Our DFT code, r²SCAN single point with Bader charges (23 atoms, 6×6×6 k-mesh): 46 s on 4 vCPUs (AMD EPYC)."]}}